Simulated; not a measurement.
{"formula": "NaLiNb2O4", "space_group": "P-3m1", "property": "refractive index and optical absorption", "method": {"name": "r²SCAN by independent particles, moved to HSE06's gap, without excitons, local fields, phonons or spin–orbit coupling", "program": "dft", "known_error": "In our tests on 54 crystals with direct gaps over 1.2 eV, it missed the refractive index measured below the gap by 3% on average, while Abbe numbers were about a quarter too high, and absorption near the edge was often only half the measured."}, "notes": ["The onsets share the error of HSE06's gap. In our tests on 25 oxides of early transition metals to which it gave 2 to 4 eV, HSE06 missed the measured gap, mostly an edge of absorption, by 0.4 eV on average, and was usually too wide.", "The remaining notes are on the crystal's structure and ground state.", "The gap in r²SCAN is typically 20 to 30% too narrow, by our tests."], "structure": {"cell": {"a": 2.93, "c": 10.978}, "sites": [["Na", "1a", 0, 0, 0], ["Li", "1b", 0, 0, 0.5], ["Nb", "2d", "1/3", "2/3", 0.2631], ["O", "2d", "1/3", "2/3", 0.6171], ["O", "2d", "1/3", "2/3", 0.8563]], "relaxed_in": "r²SCAN", "starting_structure": "a calculated one from the Open Quantum Materials Database"}, "values": {"refractive_index_at_long_wavelengths": 2.74, "electronic_permittivity": 7.5, "refractive_index_at_589_nm": 3.09, "refractive_index_at_589_nm_by_polarisation": {"across c": 3.48, "along c": 2.12}, "birefringence_at_long_wavelengths": 0.945, "birefringence_at_589_nm": 1.362, "abbe_number": null, "onset_of_direct_absorption_at_1_per_μm_eV": 2.41, "onset_above_band_gap_eV": 0.04, "onset_of_direct_absorption_at_10_per_μm_eV": 2.65, "direct_absorption_at_589_nm_per_μm": 0, "efficiency_of_an_ideal_solar_cell_0.5_μm_thick_by_direct_absorption_percent": 13.9}, "ground_state": {"method": "r²SCAN", "program": "dft", "energy_above_hull_meV_per_atom": 3, "magnetic_order": "none"}, "notes_on_the_results": {"notes": ["Every transition is moved up by 0.56 eV, which makes the least direct gap 2.41 eV, as in HSE06. The band gap in HSE06 is 2.36 eV, and without phonons nothing is absorbed between the two.", "The transition across r²SCAN's least direct gap, at Γ, is allowed: its Kane energy 2|p|²/m is 2.90 eV, as a mean over polarisations (4.4 across c and 0.00 along c). That is summed over the 2 transitions within about 0.03 eV of the lowest.", "Some polarisation reaches 1 per μm at 2.41 eV, and at 2.81 eV all of them do, a spread of 0.40 eV. By axis, it is first reached at 2.41 eV across c and 2.81 eV along c.", "Up to 9 eV, the mean ε₂, smoothed by 0.1 eV, has peaks of 13 at 4.4 eV and 6.6 at 5.9 eV.", "The mean index rises by 0.4952 from 656 to 486 nm, for an Abbe number of 4.2, which doesn't count, since the crystal absorbs at or near those wavelengths.", "Sunlight (AM1.5G) offers 8.0 mA/cm² above the band gap of 2.36 eV, of which a film 500 nm thick on a mirror, with no reflection at its front, absorbs 7.3. With only the radiative loss of a perfect absorber with that gap, a film's efficiency would be 13.9%."]}, "run_times": {"this_property": ["HSE06 single point with band energies (8 atoms, 144 k-points, bands at 3 k-points): 15 s on 16 vCPUs (Intel Xeon).", "r²SCAN single point with independent-particle optics (8 atoms, 225 k-points, 62 bands, k·p interpolation between the k-points): 25 s on 4 vCPUs (Intel Xeon).", "r²SCAN single point with independent-particle optics (8 atoms, 225 k-points, 1 k-point for the optics, 22 empty bands): 10 s on 4 vCPUs (Intel Xeon).", "Together these used 6.3 vCPU-minutes."]}}